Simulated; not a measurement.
{"formula": "BiOSe", "space_group": "I4/mmm", "property": "lattice thermal conductivity", "of": {"temperature_K": 300}, "method": {"name": "harmonic phonons by finite displacements in r²SCAN", "program": "Our DFT code for the forces and phonopy 4.13 for the interpolation, with our own scripts for the force constants and sums", "known_error": "In our tests of r²SCAN, 11 of 136 crystals with a measured structure had an imaginary mode, and in 7 crystals whose lowest mode was at 20i to 73i cm⁻¹, VASP's lay within 9 cm⁻¹ of it."}, "notes": ["Wavevectors q are in the reciprocal axes of the conventional cell.", "The vibrations are calculated without spin–orbit coupling, which can shift them with such heavy atoms.", "The remaining notes are on the crystal's structure and ground state.", "With spin–orbit coupling a gap in r²SCAN is usually too narrow, so it needn't be nearer the real one than the gap without."], "caution": "The crystal's structure or ground state is in some doubt; see the notes after the results.", "structure": {"cell": {"a": 3.994, "c": 15.541}, "sites": [["Bi", "4e", 0, 0, 0.1694], ["O", "4d", 0, 0.5, 0.25], ["Se", "4e", 0, 0, 0.4245]], "relaxed_in": "r²SCAN", "starting_structure": "a calculated one from the Alexandria database"}, "values": {"conductivity_W_per_m_K": null}, "ground_state": {"method": "r²SCAN", "program": "our DFT code", "energy_above_hull_meV_per_atom": 39, "magnetic_order": "none"}, "notes_on_the_results": {"notes": ["No conductivity was calculated, since the Boltzmann equation needs every phonon to be real.", "There are imaginary modes at 2 of the 10 wavevectors that were calculated. The lowest calculated mode is 14i cm⁻¹ at the zone-boundary point q = (0, 0, 1). It has 83% of its kinetic energy on Bi and 14% on Se, and moves the atoms mostly perpendicular to c. Bi moves furthest. So the crystal would probably distort at 0 K, unless zero-point motion prevents it. Heat can make such a structure stable, which harmonic phonons can't show.", "The remaining notes are on the crystal's structure and ground state.", "Spin–orbit coupling narrows the gap in r²SCAN little, if at all. In our tests on such compounds of Pb, Bi or Po, that gap was typically 20 to 30% narrower than HSE06's, which may itself be too wide."]}, "run_times": {"this_property": ["Our DFT code, r²SCAN single point (6 atoms, 512 k-points): 14 s on 4 vCPUs (AMD EPYC).", "Our DFT code, r²SCAN single point, 39 runs: from 11 s (6 atoms, 512 k-points) to 67 s (24 atoms, 128 k-points) on 16 vCPUs, summing to 28 min.", "Our DFT code, r²SCAN DFPT permittivity and Born charges with their ground state (6 atoms, 243 k-points, 1,125-point k-mesh for the density and further k-points of its own for the field's response): 49 s on 16 vCPUs (AMD EPYC).", "phonopy, phonon spectrum and thermal properties from given force constants (6 atoms): 2 s on 4 vCPUs (AMD EPYC).", "phonopy, phonon density of states from given force constants (6 atoms): 2 s on 4 vCPUs (AMD EPYC).", "Together these used 7.8 vCPU-hours."]}}